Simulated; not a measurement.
{"formula": "FrBa2Ni2F9", "space_group": "R3m", "property": "magnetic ground state among collinear orders", "method": {"name": "r²SCAN+U (U = 2.4 eV on Ni)", "program": "dft", "known_error": "On oxides and halides with a U in our tests, it told rightly whether a magnet has a net moment or is an antiferromagnet in 158 of 184, missed measured ordered moments by 0.3 μB on average, and gave an order to 10 of 11 that really have none."}, "notes": ["The moments are spins alone, and a site's is that within a sphere whose radius is about 0.4 of its atom's shortest bond.", "A label such as Ni1 counts that element's sites, in the structure's order.", "The values with spin–orbit coupling rest on a further run, with no atom moved and the spins started along c. All the others leave it out.", "Nearly all the compounds of Fr from which the hull is built are copies of like elements' compounds, so a missing competing phase is likelier than usual.", "In our tests on five chlorides and bromides, the gap in r²SCAN with a U was up to 1.5 eV too narrow. We have tested no fluoride, whose gap may be several eV too narrow.", "With spin–orbit coupling a gap in r²SCAN+U is usually too narrow, so it needn't be nearer the real one than the gap without."], "caution": "Some of these results are doubtful; see the notes after them.", "values": {"magnetic_order": "ferrimagnetic", "kind_of_order_is_decided_in_this_method": true, "net_moment_μB_per_formula_unit": 0.0, "site_moments_μB": {"Ni1": 1.73, "Ni2": -1.72, "F2": 0.03, "F3": -0.04}, "with_spin_orbit": {"sizes_of_spin_moments_μB": {"Ni": 1.73}}, "without_it_on_the_same_k_points": {"sizes_of_spin_moments_μB": {"Ni": 1.73}}, "list_of_orders": [{"order": "the ground state's order (spins opposed in all of the Ni1–Ni2 pairs at 4.15 Å and all at 4.75 Å)", "energy_meV_per_magnetic_atom": -24}, {"order": "spins opposed in all of the Ni1–Ni2 pairs at 4.15 Å and none at 4.75 Å", "energy_meV_per_magnetic_atom": -24}, {"order": "spins opposed in 2/3 of the Ni1–Ni2 pairs at 4.15 Å and none at 4.75 Å", "energy_meV_per_magnetic_atom": -16.5}, {"order": "spins opposed in 2/3 of the Ni1–Ni2 pairs at 4.15 Å and all at 4.75 Å", "energy_meV_per_magnetic_atom": -16.5}, {"order": "parallel spins", "energy_meV_per_magnetic_atom": 0}]}, "structure": {"cell": {"a": 5.893, "c": 21.36}, "sites": [["Fr", "3a", 0, 0, 0], ["Ba", "3a", 0, 0, 0.2147], ["Ba", "3a", 0, 0, 0.4209], ["Ni", "3a", 0, 0, 0.6047], ["Ni", "3a", 0, 0, 0.8269], ["F", "9b", 0.1585, 0.8415, 0.5435], ["F", "9b", 0.1641, 0.8359, 0.3166], ["F", "9b", 0.1657, 0.8343, 0.7809]], "relaxed_in": "r²SCAN+U (U = 2.4 eV on Ni)", "starting_structure": "a guess, made by putting other elements into another crystal's structure, with its cell estimated from like compounds, by learned potentials and a fit to DFT's volumes"}, "ground_state": {"method": "r²SCAN+U", "program": "dft", "energy_above_hull_meV_per_atom": 30}, "notes_on_the_results": {"notes": ["By their coarse meshes of k-points, the list's energies can be several meV off.", "Its opposed Ni moments are equal, as in an antiferromagnet, and it counts as ferrimagnetic only because no symmetry relates their sites. Spins are opposed in all of the Ni1–Ni2 pairs at 4.15 Å and in all at 4.75 Å. The pairs that F bridges at over 140° are Ni–F–Ni at 4.15 Å (172°), all opposed.", "This is the lowest state found from nine collinear starts. The list's distances and energies, per Ni, are from rougher runs with fewer k-points, on the structure relaxed from parallel spins. With the full k-points, and relaxed only where that promised a gain, this state lies 24 meV per Ni below parallel spins. Relaxing this order promised next to no gain, so its structure is the one to which the parallel start relaxed. The list leaves out further states, from −8.5 up."]}}